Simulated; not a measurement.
{"formula": "K2Mg(CO3)2", "space_group": "R-3m", "property": "the elastic constants, and the bulk, shear and Young's moduli", "method": {"name": "small strains, starting from the crystal as relaxed in RPBE", "program": "our DFT code", "run_in": "RPBE", "as_run": ["Our DFT code strained the relaxed crystal, in RPBE."], "by_quantity": ["bulk modulus: RPBE, Hill's mean"], "in_general": "The cell is strained slightly along each independent direction, its atoms are relaxed, and the elastic constants are read from the stresses, in the ground state's own method and magnetic order. The moduli are Hill's means for a dense polycrystal at 0 K. They say how a perfect crystal gives at first, and nothing of when it yields or breaks. Our DFT code, VASP or ABINIT gives the forces and stresses, and our own scripts fit the constants to them. Outside our DFT code they also relax the atoms, and they correct VASP's stress for its cutoff."}, "notes": ["Our DFT code strained the relaxed crystal, in RPBE."], "caution": "Some of these results are doubtful; see the notes after them.", "values": {"bulk_modulus_in_GPa": 35, "shear_modulus_in_GPa": 22, "Young's_modulus_in_GPa": 55}, "structure": {"cell": {"a": 5.278, "c": 18.746}, "sites": [["K", "6c", 0, 0, 0.2153], ["Mg", "3a", 0, 0, 0], ["C", "6c", 0, 0, 0.4004], ["O", "18h", 0.1427, 0.8573, 0.5982]], "relaxed_in": "RPBE", "starting_structure": "a calculated one from the Materials Project"}, "notes_on_the_results": {"notes": ["Elastic constants in GPa (atoms relaxed under strains of about 1%, x along a and y in the plane of a and b): C₁₁ = 118, C₁₂ = 41.7, C₁₃ = 10.2, C₃₃ = 31.5, C₄₄ = 11.8, C₁₄ = −2.4.", "A polycrystal, by Hill's mean: bulk modulus 35.0 GPa, shear modulus 22.0 GPa, Young's modulus 54.5 GPa, Poisson's ratio 0.24. The crystal is so anisotropic that the mean is only a rough guide, since Reuss's and Voigt's bounds put the bulk modulus between 26.5 and 43.5 GPa and the shear modulus between 17.9 and 26.0 GPa."]}, "run_times": {"this_calculation": ["Our DFT code, RPBE relaxation in a fixed cell for the elastic constants, 4 runs (11 atoms, 196 k-points): from 8 s (5 steps) to 11 s (6 steps) on 16 vCPUs, summing to 37 s.", "Our DFT code, RPBE relaxation in a fixed cell for the elastic constants (11 atoms, 196 k-points, 2 steps): 13 s on 4 vCPUs (AMD EPYC).", "Together these used 11 vCPU-minutes."]}}